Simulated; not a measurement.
{"formula": "Y4TeSe3", "space_group": "P6_3/mmc", "property": "relaxed structure and formation energy", "method": {"name": "r²SCAN+rVV10", "program": "dft"}, "notes": ["A learned potential took the relaxation's first steps, and DFT finished it. No distortion of lower symmetry was looked for, except any that an order of spins or orbitals brings, so the crystal may be unstable against one.", "The values with spin–orbit coupling rest on a further run, with no atom moved. All the others leave it out.", "The hull is built from a list of measured and predicted phases of these elements, in the same method. Most of those were relaxed by a learned potential and then loosely by DFT, which in a few left the potential's cell as it was.", "In our tests the cohesive energies of 22 transition metals missed by 0.4 eV per atom on average, and a compound carries its elements' errors in proportion.", "The states at the Fermi level are averaged over about 0.1 eV.", "A label such as Y1 counts that element's sites, in the structure's order.", "The formation energy is relative to hcp Y (ferromagnetic in r²SCAN+rVV10, unlike the real metal; the moments lower that metal by about 40 meV per Y atom), trigonal Te and trigonal Se.", "Our list of phases has no other structure of this formula, so none was compared."], "structure": {"cell": {"a": 4.087, "c": 27.548}, "sites": [["Y", "4e", 0, 0, 0.1767], ["Y", "4f", "1/3", "2/3", 0.0631], ["Te", "2c", "1/3", "2/3", 0.25], ["Se", "2a", 0, 0, 0], ["Se", "4f", "1/3", "2/3", 0.6196]], "relaxed_in": "r²SCAN+rVV10", "before_relaxation": {"source": "a calculated one from the Alexandria database", "space_group": "P6_3/mmc", "cell": {"a": 4.11, "c": 27.778}, "sites": [["Y", "4e", 0, 0, 0.1767], ["Y", "4f", "1/3", "2/3", 0.063], ["Te", "2c", "1/3", "2/3", 0.25], ["Se", "2a", 0, 0, 0], ["Se", "4f", "1/3", "2/3", 0.6196]]}}, "values": {"formation_energy_eV_per_atom": -1.94, "energy_above_hull_meV_per_atom": 5, "cohesive_energy_eV_per_atom": 5.44, "band_gap_eV": 0.0, "states_at_fermi_level_per_eV_per_atom": 0.37, "unenhanced_sommerfeld_coefficient_mJ_per_K2_per_mol_of_atoms": 0.87, "density_g_per_cm3": 6.0, "volume_Å3_per_atom": 24.91, "magnetic_order": "none", "formation_energy_with_spin_orbit_eV_per_atom": -1.937, "band_gap_with_spin_orbit_eV": 0.0, "states_at_fermi_level_with_spin_orbit_per_eV_per_atom": 0.37, "dimensions_of_bonding": 3, "is_polar": false, "nearest_neighbours_Å": {"Y–Se": 2.83, "Y–Te": 3.11}, "neighbours": {"Y1": "3 Se at 2.84 Å and 3 Te at 3.11 Å [YSe₃Te₃ octahedron, angles 82 to 93°]", "Y2": "6 Se (3 at 2.83 and 3 at 2.93 Å) [YSe₆ octahedron]", "Te": "6 Y at 3.11 Å", "Se1": "6 Y at 2.93 Å", "Se2": "6 Y (3 at 2.83 and 3 at 2.84 Å)"}, "shortest_distances_of_other_pairs_Å": {"Y–Y": 3.92}, "lowest_mixture_of_other_formulas": [{"formula": "YSe", "space_group": "Fm-3m", "share_of_atoms": 0.5, "formation_energy_eV_per_atom": -2.041, "structure_is_from": "the Materials Project"}, {"formula": "Y2TeSe", "space_group": "P6_3/mmc", "share_of_atoms": 0.5, "formation_energy_eV_per_atom": -1.85, "structure_is_by_analogy": true}], "energy_above_that_mixture_meV_per_atom": 5}, "notes_on_the_results": {"notes": ["Through its 3 Te and 3 Se, Y1 shares a face with 1 Y, edges with 9 Y, and corners with 9 Y (Y–Se/Te–Y 135 to 180°). Through its 6 Se, Y2 shares edges with 12 Y, and corners with 6 Y (Y–Se–Y 180°).", "The relaxed crystal is itself among the listed phases, one from Alexandria.", "No lower state came from starting with parallel spins."], "on_the_method": {"known_error": "On compounds with a large volume per atom in our tests, it missed measured formation enthalpies by 0.06 eV per atom and volumes by 1.7% on average. Its competing phases and elements may have used any of our builds. Put on one zero, their energies agreed within 0.13 meV per atom in nine of ten, but about one magnetic run in fifty ended in another state."}}, "run_times": {"relaxation_and_ground_state": ["The learned potential PET-MAD, first guess at the structure, which DFT may not use (16 atoms): 10 s on 4 vCPUs (Intel Xeon).", "r²SCAN+rVV10 single point, 2 runs (16 atoms): 16 s (162 k-points, light settings) and 19 s (36 k-points, spin-polarised) on 4 vCPUs (AMD EPYC).", "r²SCAN+rVV10 single point, 3 runs (16 atoms): from 11 s to 12 s (both of those: 162 k-points, spin-polarised, light settings) on 16 vCPUs (AMD EPYC), summing to 34 s.", "r²SCAN+rVV10 relaxation (16 atoms, 162 k-points, 5 steps): 17 s on 16 vCPUs (AMD EPYC).", "r²SCAN+rVV10 single point with band energies (16 atoms, 200 k-points, bands at 78 k-points): 18 s on 16 vCPUs (AMD EPYC).", "r²SCAN+rVV10 single point with density of states (16 atoms, 98 k-points, 784-point k-mesh for the density of states): 13 s on 16 vCPUs (AMD EPYC).", "r²SCAN+rVV10+SOC single point with density of states (16 atoms, 98 k-points, 784-point k-mesh for the density of states): 49 s on 16 vCPUs (AMD EPYC).", "Together these used 38 vCPU-minutes."]}}